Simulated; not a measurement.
{"material": "amorphous Si₆₁Ca₃₉ oxynitride with 9% N", "family": "silicate glasses and oxynitrides", "design": {"base": "Si", "second": "Ca", "second_percent": 39, "third": null, "third_percent": 0, "fourth": null, "fourth_percent": 0, "nitrogen": 9}, "nominal_atomic_percent": {"Ca": 15.35, "N": 5.46, "O": 55.18, "Si": 24.01}, "method": "One cell of this glass, which learned potentials quenched from the melt and DFT then relaxed. One cell's values scatter about the glass's. Springs kept the hot anions from pairing. So fast a quench leaves more disorder than a real glass has, and the composition may really crystallise or unmix. VASP then calculated the cells in r²SCAN+rVV10 at one k-point, without spin. A cell counts as relaxed if no force is over 0.15 eV/Å. A learned potential proposes how the ions follow a strain or a field, and directions in which it slides are pinned. That can leave one cell's modulus a fifth too high. The moduli are Voigt's averages, an upper bound. Neighbours are counted within 1.32 times the cation's usual distance to its three nearest anions, and their means are over the cations. The mean bond length averages each kind of bond's median. The formation energy is from the elements' crystals and molecules, whose runs had their own cutoff and k-meshes, with no correction. The electrons' responses are plain r²SCAN's. The spectrum is of independent electrons on a finer mesh, with the empty bands raised by HSE06's shift. Tauc's line is fitted where α is 30,000 to 200,000 per cm, and no gap is given where it ends well below the cells' lowest transitions. The index is at 633 nm, from ε∞ in a finite field, with that spectrum's dispersion.", "check_against_measurements": {"summary": "Against measurements on dense films and bulk glasses of oxides and oxynitrides, this method's mean error, and its root-mean-square error in a change, were: density 1% low and 5% (45 cases); Young's modulus 18% low and 21% (29 cases); index 1% high and 3% (34 cases); dielectric constant κ 3% low and 37% (76 cases); Tauc gap 13% low and 23% (31 cases, and 1 with no value). Over amorphous materials of all sorts, they were 1% high and 2% for 50 bond lengths, and 1% high and 13% for 53 coordination numbers. No formation energy or thermal conductivity was compared.", "properties": {"density": {"bar": "met", "least_change_taken_as_resolved": "12%"}, "Young's modulus": {"bar": "missed, with an error in a change of 21% (23% among films), against a bar of 11% and 64% for predicting no change", "least_change_taken_as_resolved": "26%"}, "refractive index": {"bar": "missed, with an error in a change of 4.1% among films, against a bar of 3.5% and 19% for predicting no change", "least_change_taken_as_resolved": "7%"}, "dielectric constant κ": {"bar": "missed, with an error in a change of 37% (45% among films), against a bar of 15% and 90% for predicting no change", "least_change_taken_as_resolved": "57%"}, "Tauc gap": {"bar": "missed, with an error in a change of 23%, against a bar of 9% and 39% for predicting no change", "least_change_taken_as_resolved": "26%"}, "mean bond length": {"bar": "missed, with an error in a change of 2.7% among films, against a bar of 2% and 22% for predicting no change", "least_change_taken_as_resolved": "4%"}, "mean coordination number": {"bar": "missed, with an error in a change of 13% (15% among films), against a bar of 10% and 69% for predicting no change", "least_change_taken_as_resolved": "17%"}}}, "atoms_in_the_cell": {"Ca": 16, "N": 6, "O": 57, "Si": 25}, "density_g_per_cm3": 2.671, "youngs_modulus_gpa": 73.373, "mean_coordination": 4.732, "mean_bond_length_angstrom": 2.001, "formation_energy_ev_per_atom": -2.973, "static_dielectric_constant": 7.725, "refractive_index": 1.63, "tauc_gap_ev": 5.99, "bulk_modulus_gpa": 55.68, "shear_modulus_gpa": 28.653, "electronic_dielectric_constant": 2.611, "hse06_gap_between_levels_at_gamma_ev": 4.901, "failures": [], "structure_from_the_learned_potential": {"cubic_cell_side_angstrom": 11.35, "positions_angstrom": {"Ca": [[4.203, 10.105, 8.609], [11.135, 1.01, 4.445], [5.078, 4.36, 5.067], [3.552, 6.281, 2.804], [3.38, 2.212, 7.714], [8.468, 10.644, 10.112], [5.071, 1.9, 2.518], [2.142, 10.329, 2.587], [3.676, 5.954, 7.785], [6.482, 2.288, 10.584], [1.139, 2.083, 1.348], [9.061, 2.795, 2.364], [6.051, 0.481, 6.348], [8.626, 5.28, 5.099], [0.437, 0.081, 9.956], [9.217, 8.992, 4.702]], "N": [[6.882, 10.815, 3.528], [7.891, 8.422, 9.003], [2.09, 0.167, 4.757], [6.809, 2.81, 6.015], [4.052, 6.818, 5.559], [4.875, 0.592, 0.257]], "O": [[6.739, 2.973, 1.451], [2.621, 8.28, 3.734], [2.109, 0.122, 0.495], [5.84, 8.276, 4.035], [4.039, 7.803, 9.008], [1.358, 6.655, 1.72], [10.315, 10.469, 11.332], [4.46, 9.361, 11.015], [4.959, 4.241, 7.33], [9.217, 3.667, 6.736], [8.652, 1.855, 10.429], [9.732, 4.1, 0.351], [8.606, 5.859, 8.101], [5.18, 4.548, 2.811], [2.26, 4.79, 3.646], [2.845, 1.775, 2.809], [4.653, 9.918, 2.207], [2.823, 4.129, 9.05], [8.586, 1.001, 6.84], [1.404, 2.728, 5.0], [7.35, 3.668, 8.626], [4.605, 10.473, 4.794], [11.17, 7.535, 3.759], [9.146, 9.722, 2.357], [10.138, 6.536, 1.555], [6.098, 8.369, 6.712], [2.305, 7.603, 10.899], [6.779, 5.535, 0.904], [6.539, 6.167, 9.701], [11.243, 5.055, 4.826], [0.177, 5.92, 10.818], [11.341, 0.066, 2.375], [4.683, 6.819, 0.167], [1.368, 7.047, 5.855], [8.565, 0.749, 1.681], [7.914, 4.633, 3.103], [6.379, 10.48, 8.274], [6.632, 6.132, 5.355], [0.032, 3.258, 2.898], [4.047, 2.247, 5.111], [9.198, 2.249, 4.572], [0.178, 8.955, 1.679], [10.371, 10.698, 5.677], [11.294, 2.119, 10.774], [8.264, 9.795, 6.664], [3.797, 0.116, 6.94], [5.534, 1.92, 8.338], [8.972, 6.467, 10.589], [10.098, 10.905, 8.434], [4.942, 4.324, 10.695], [9.973, 3.83, 9.201], [2.913, 0.55, 9.455], [2.564, 5.006, 0.221], [2.781, 9.203, 6.239], [6.898, 10.182, 0.821], [3.092, 2.517, 11.224], [9.904, 7.073, 5.801]], "Si": [[8.021, 6.824, 9.311], [2.673, 1.747, 4.424], [0.929, 4.019, 4.015], [9.46, 10.943, 6.971], [5.66, 7.386, 5.453], [1.579, 6.281, 0.151], [5.549, 9.835, 3.637], [8.811, 4.261, 8.194], [7.835, 10.794, 2.156], [5.256, 10.377, 0.717], [6.168, 3.194, 7.553], [3.196, 10.689, 5.673], [9.898, 2.848, 10.514], [11.347, 7.431, 2.177], [3.313, 3.976, 10.542], [10.512, 10.299, 1.55], [8.436, 2.382, 5.957], [5.783, 5.709, 11.027], [10.035, 5.707, 0.143], [6.656, 4.45, 2.139], [3.89, 7.888, 10.577], [11.299, 6.66, 5.165], [2.72, 7.845, 5.28], [7.143, 9.152, 7.727], [3.291, 0.848, 11.009]]}}, "structure_relaxed_by_dft": {"cubic_cell_side_angstrom": 11.33, "positions_angstrom": {"Ca": [[4.205, 10.108, 8.566], [11.105, 1.029, 4.418], [5.093, 4.288, 5.062], [3.556, 6.398, 2.912], [3.361, 2.195, 7.803], [8.474, 10.61, 10.048], [4.646, 2.351, 2.269], [2.159, 10.393, 2.615], [3.632, 5.889, 7.831], [6.508, 2.25, 10.622], [0.973, 2.032, 1.298], [8.981, 2.793, 2.388], [6.14, 0.39, 6.266], [8.575, 5.313, 5.15], [0.488, 0.026, 9.862], [9.083, 9.03, 4.598]], "N": [[7.037, 10.399, 3.623], [7.922, 8.402, 8.966], [2.092, 0.18, 4.833], [6.778, 2.74, 6.064], [3.952, 6.789, 5.662], [4.85, 0.601, 0.29]], "O": [[6.684, 3.035, 1.483], [2.593, 8.354, 3.834], [2.068, 0.097, 0.457], [5.617, 8.085, 4.008], [4.07, 7.787, 8.975], [1.4, 6.669, 1.745], [10.32, 10.509, 11.267], [4.46, 9.372, 10.985], [4.88, 4.138, 7.313], [9.198, 3.651, 6.704], [8.667, 1.839, 10.433], [9.786, 4.061, 0.342], [8.599, 5.849, 8.024], [5.161, 4.684, 2.787], [2.284, 4.772, 3.593], [2.591, 1.647, 2.745], [4.67, 9.871, 2.215], [2.813, 4.092, 9.112], [8.606, 0.987, 6.841], [1.426, 2.751, 4.998], [7.334, 3.666, 8.619], [4.634, 10.421, 4.779], [11.149, 7.574, 3.729], [9.188, 9.66, 2.248], [10.156, 6.53, 1.524], [6.08, 8.376, 6.665], [2.343, 7.592, 10.879], [6.846, 5.571, 0.892], [6.562, 6.144, 9.657], [11.259, 5.103, 4.826], [0.248, 5.882, 10.803], [11.307, 0.074, 2.357], [4.728, 6.829, 0.155], [1.275, 7.156, 5.908], [8.446, 0.75, 1.799], [7.891, 4.669, 3.151], [6.379, 10.45, 8.262], [6.546, 6.062, 5.444], [0.003, 3.266, 2.916], [4.108, 2.254, 4.755], [9.144, 2.213, 4.559], [0.245, 8.948, 1.605], [10.332, 10.666, 5.592], [11.327, 2.096, 10.618], [8.239, 9.784, 6.634], [3.913, 0.196, 6.896], [5.516, 1.907, 8.453], [9.013, 6.402, 10.515], [10.119, 10.845, 8.378], [4.972, 4.318, 10.719], [9.959, 3.832, 9.158], [2.923, 0.59, 9.437], [2.625, 5.013, 0.29], [2.835, 9.24, 6.346], [6.89, 10.16, 0.818], [3.125, 2.519, 11.321], [9.81, 7.113, 5.73]], "Si": [[8.044, 6.803, 9.261], [2.633, 1.726, 4.371], [0.934, 4.04, 4.002], [9.466, 10.897, 6.922], [5.566, 7.316, 5.501], [1.633, 6.277, 0.182], [5.543, 9.683, 3.644], [8.788, 4.253, 8.159], [7.834, 10.684, 2.177], [5.253, 10.37, 0.734], [6.132, 3.135, 7.591], [3.251, 10.694, 5.683], [9.918, 2.832, 10.455], [0.022, 7.444, 2.156], [3.341, 3.967, 10.594], [10.544, 10.268, 1.492], [8.412, 2.361, 5.958], [5.826, 5.717, 11.005], [10.073, 5.678, 0.121], [6.657, 4.526, 2.151], [3.923, 7.89, 10.547], [11.238, 6.719, 5.147], [2.674, 7.888, 5.379], [7.136, 9.12, 7.703], [3.278, 0.839, 11.01]]}}, "run_times": ["melt and quench on the learned potential PET-MAD-S 1.6 (with VASP's single points, to correct its pressure), 6 runs (97 to 104 atoms): 4,112 to 6,992 s each on 4 vCPUs (AMD EPYC, Intel Xeon).", "r²SCAN+rVV10 relaxation in VASP, 6 runs (97 to 104 atoms): 354 to 1,529 s each on 16 vCPUs (AMD EPYC, Intel Xeon).", "r²SCAN response to a field in VASP, 4 runs (97 to 104 atoms): 1,422 to 2,436 s each on 16 vCPUs (AMD EPYC).", "r²SCAN+rVV10 force constants in VASP, 4 runs (97 to 104 atoms): 440 to 926 s each on 16 vCPUs (Intel Xeon).", "r²SCAN+rVV10 elastic constants in VASP, 6 runs (97 to 104 atoms): 737 to 1,112 s each on 16 vCPUs (AMD EPYC, Intel Xeon).", "HSE06 levels in VASP, 4 runs (97 to 104 atoms): 175 to 219 s each on 16 vCPUs (AMD EPYC, Intel Xeon).", "r²SCAN optical spectrum in VASP, 4 runs (97 to 104 atoms): 517 to 939 s each on 16 vCPUs (AMD EPYC).", "r²SCAN response to a field in VASP (again, by damped steps, as the Born charges had missed their sum rule) (99 atoms): 2,783 s on 16 vCPUs (AMD EPYC)."]}